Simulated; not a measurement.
{"formula": "Ba3Ca3As4P2", "space_group": "P-62m", "property": "dielectric response", "method": {"name": "r²SCAN perturbation theory for the field, and r²SCAN+rVV10 finite displacements for the vibrations, at 0 K", "program": "dft", "known_error": "In our tests against measurements, in r²SCAN, electronic permittivities of main-group and closed-shell compounds were typically 4% too high (65 crystals), and static ones under 20 were 4% off (85, mostly measured at room temperature)."}, "notes": ["In our tests on crystals that have gaps under 1.5 eV and no Pb or Bi, the electronic permittivity was up to 40% off.", "The indices and the reflectance, at normal incidence, hold well below the gap and above the vibrations, and the polarisability is by Clausius and Mossotti's relation. A single permittivity is a mean over directions, and the single index and the reflectance follow from the mean electronic permittivity. The principal indices are listed lowest first, and the birefringence is their spread.", "Tensors have x along a and y in the plane of a and b, and a Born tensor is that of the atom at its site's listed position, with a row for each direction of the field.", "The listed frequencies are harmonic, at Γ and transverse, with each degenerate set given once. Stability away from Γ wasn't calculated.", "The static permittivity is for a cell that keeps its shape, so it leaves out any part from a piezoelectric strain."], "caution": "Some of these results are doubtful; see the notes after them.", "values": {"static_permittivity": 12.9, "electronic_permittivity": 7.41, "ionic_permittivity": 5.49, "refractive_index": 2.72, "principal_refractive_indices": [2.543, 2.543, 3.046], "birefringence": 0.503, "reflectance_below_the_gap": 0.214, "electronic_polarisability_Å3_per_formula_unit": 59.0, "static_permittivity_tensor": [[10.7, 0, 0], [0, 10.7, 0], [0, 0, 17.2]], "electronic_permittivity_tensor": [[6.47, 0, 0], [0, 6.47, 0], [0, 0, 9.28]], "born_charges_e": [{"site": "Ba", "mean": 2.33, "tensor": [[2.11, 0, 0], [0, 2.19, 0], [0, 0, 2.68]]}, {"site": "Ca", "mean": 2.1, "tensor": [[2.13, 0, 0], [0, 2.19, 0], [0, 0, 1.97]]}, {"site": "As", "mean": -2.19, "tensor": [[-2.14, -0.01, 0], [0.01, -2.14, 0], [0, 0, -2.3]]}, {"site": "P", "mean": -2.26, "tensor": [[-2.19, 0, 0], [0, -2.19, 0], [0, 0, -2.4]]}], "infrared_active_frequencies_cm-1": [90, 110, 116, 126, 131, 157, 173, 179, 210], "permittivity_that_each_adds": [0.01, 0.01, 0.17, 0.14, 2.29, 0.84, 0.34, 0.75, 0.94], "other_optical_frequencies_cm-1": [69, 84, 99, 100, 101, 112, 143, 178, 179, 205, 265, 267, 300], "highest_polar_longitudinal_frequency_cm-1": 243}, "structure": {"cell": {"a": 8.148, "c": 6.315}, "sites": [["Ba", "3f", 0.3578, 0, 0], ["Ca", "3g", 0.6937, 0, 0.5], ["As", "4h", "1/3", "2/3", 0.3065], ["P", "2e", 0, 0, 0.1889]], "relaxed_in": "r²SCAN+rVV10", "starting_structure": "a calculated one from the Open Quantum Materials Database"}, "ground_state": {"method": "r²SCAN+rVV10", "program": "dft", "energy_above_hull_meV_per_atom": 65, "magnetic_order": "none"}, "notes_on_the_results": {"notes": ["The least direct gap is only 0.94 eV in r²SCAN+rVV10, whose gaps are usually too narrow, so the electronic permittivity and the figures that grow with it may be too large. In our tests r²SCAN's ε∞ was 7% above measurement in GaAs, but 29% in Cu₂O, whose band edge has d states.", "Of the 5.49 that the ions add to the mean permittivity, 2.29 comes from the vibration at 131 cm⁻¹ (kinetic energy 41% P, 35% Ba and 22% As), 0.94 from that at 210 cm⁻¹ (85% P and 12% Ba) and 0.84 from that at 157 cm⁻¹ (58% Ca and 37% As). The lowest vibration that adds 0.1 or more is at 116 cm⁻¹ (50% Ba, 26% Ca and 23% As), and adds 0.17. The polar vibrations' mean frequency, weighted by what each adds and taken over inverse squares, is 150 cm⁻¹.", "The lowest optical vibration's kinetic energy is 50% As and 49% Ba, and the highest one's 99% P.", "The remaining notes are on the crystal's structure and ground state.", "At its size, the gap in r²SCAN+rVV10 is typically 20 to 40% too narrow, by our tests, and can be under half the real one."]}, "run_times": {"this_property": ["r²SCAN+rVV10 finite-difference Γ-point phonons with their ground state (12 atoms, 80 k-points): 33 s on 16 vCPUs (AMD EPYC).", "r²SCAN DFPT permittivity and Born charges with their ground state (12 atoms, 80 k-points, 288-point k-mesh for the density and further k-points of its own for the field's response): 52 s on 16 vCPUs (AMD EPYC).", "Together these used 23 vCPU-minutes."]}}